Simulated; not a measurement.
{"formula": "La4CoN", "space_group": "C2/m", "property": "magnetic ground state among collinear orders", "method": {"name": "r²SCAN+rVV10", "program": "dft", "known_error": "On metals of V to Ni other than oxides and halides in our tests, it told rightly whether a magnet has a net moment or is an antiferromagnet in 82 of 96, made strong magnets' net moments 14% too large on average, and gave moments to 13 of 22 that have no magnetic order. Its competing phases and elements may have used any of our builds. Put on one zero, their energies agreed within 0.13 meV per atom in nine of ten, but about one magnetic run in fifty ended in another state."}, "notes": ["The moments are spins alone, and a site's is that within a sphere whose radius is about 0.4 of its atom's shortest bond.", "A label such as La1 counts that element's sites, in the structure's order.", "The polarisation is averaged over about 0.1 eV."], "caution": "Some of these results are doubtful; see the notes after them.", "structure": {"cell": {"a": 13.35, "b": 3.971, "c": 6.559, "beta": 104.36}, "sites": [["La", "4i", 0.1094, 0, 0.3851], ["La", "4i", 0.3846, 0, 0.1485], ["Co", "2a", 0, 0, 0], ["N", "2d", 0, 0.5, 0.5]], "relaxed_in": "r²SCAN+rVV10", "starting_structure": "a calculated one from the Alexandria database"}, "values": {"magnetic_order": "ferromagnetic", "kind_of_order_is_decided_in_this_method": false, "net_moment_μB_per_formula_unit": 0.42, "magnetisation_T": 0.029, "site_moments_μB": {"La1": 0.05, "Co": 0.04}, "spin_polarisation_at_fermi_level_percent": 15, "list_of_orders": [{"order": "parallel spins", "energy_meV_per_magnetic_atom": 0}, {"order": "no moments", "energy_meV_per_magnetic_atom": 9.9}]}, "ground_state": {"method": "r²SCAN+rVV10", "program": "dft", "energy_above_hull_meV_per_atom": 93}, "notes_on_the_results": {"notes": ["By their coarse meshes of k-points, the list's energies can be several meV off.", "The magnetic order is undecided, since no order with opposed spins was tried. The values are for parallel spins. The pairs that N bridges at over 140° are La–N–La at 5.36 Å (180°). DFT often gives a metal weak moments that the real one lacks, so this one's may not be real.", "This is the lowest state found from two collinear starts. The list's distances and energies, per magnetic atom, are from rougher runs with fewer k-points, on the structure relaxed from parallel spins. With the two compared states relaxed and with the full k-points, the best other state lies 7.0 meV per magnetic atom higher. The atoms that count as magnetic here are half of the La and all of the Co."]}}